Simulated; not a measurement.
{"formula": "C2H12Br4HgN6", "space_group": "C2/c", "property": "Bader charges", "method": {"name": "r²SCAN+rVV10, with Bader's analysis of the density", "program": "our DFT code", "known_error": "In our tests on over 100 crystals, our DFT code's and VASP's mean charges of an element differed by 0.01 e in the median, and by about 0.3 e at most, in perchlorates, where our DFT code's match a calculation with all the electrons."}, "notes": ["Sites are numbered by element in the order of the structure's list, and are given only where an element's atoms differ by 0.05 e or more.", "A Bader charge is not an oxidation state: in a salt it's usually smaller, and in an alloy it also counts how the atoms share the space.", "Our own script averages the atoms' charges, and gives any maximum of the density on a bond between two like atoms of a non-metal or metalloid to those atoms.", "The values leave out spin–orbit coupling.", "The remaining notes are on the crystal's structure and ground state.", "In a crystal of molecules, the gap in r²SCAN+rVV10 was typically 35 to 45% narrower than by G₀W₀ in our tests."], "structure": {"cell": {"a": 10.038, "b": 11.022, "c": 13.017, "beta": 112.59}, "sites": [["Hg", "4e", 0, 0.2042, 0.25], ["C", "8f", 0.0573, 0.3236, 0.8989], ["N", "8f", 0.0482, 0.3768, 0.5796], ["N", "8f", 0.0811, 0.2055, 0.9165], ["N", "8f", 0.1424, 0.3887, 0.863], ["H", "8f", 0.013, 0.1539, 0.9386], ["H", "8f", 0.0788, 0.4627, 0.606], ["H", "8f", 0.1192, 0.3255, 0.5607], ["H", "8f", 0.1301, 0.479, 0.8501], ["H", "8f", 0.1528, 0.163, 0.8915], ["H", "8f", 0.2222, 0.3471, 0.8472], ["Br", "8f", 0.1241, 0.0999, 0.4408], ["Br", "8f", 0.1961, 0.359, 0.2258]], "relaxed_in": "r²SCAN+rVV10", "starting_structure": "a measured one from the Crystallography Open Database"}, "values": {"mean_charges_e": {"Hg": 0.68, "C": 1.86, "N": -1.31, "H": 0.47, "Br": -0.56}, "charges_of_unlike_sites_e": {"Br1": -0.52, "Br2": -0.61}, "mean_basin_volumes_Å3": {"Hg": 26.7, "C": 4.3, "N": 16.2, "H": 3.3, "Br": 39.7}}, "ground_state": {"method": "r²SCAN+rVV10", "program": "our DFT code", "energy_above_hull_meV_per_atom": 37, "magnetic_order": "none"}, "run_times": {"this_property": ["Our DFT code, r²SCAN+rVV10 single point with Bader charges (50 atoms, 60 k-points): 23 s on 16 vCPUs (AMD EPYC)."]}}